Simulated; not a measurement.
{"formula": "C20H8S2", "space_group": "P2_1/c", "property": "effective masses", "method": {"name": "r²SCAN+rVV10 without spin–orbit coupling or phonons, as the bare bands' conductivity masses, averaged over each edge's carriers at 300 K", "program": "The DFT code and BoltzTraP2 26.3.1", "known_error": "We have no test on crystals of molecules or on bands as narrow as its electrons', whose masses depend strongly on the functional, and whose real carriers often hop as small polarons."}, "notes": ["A carrier's mass is the harmonic mean over directions.", "The distance to the next band is the least at one k-point, among the states within 0.1 eV of the edge.", "Values are capped at 50 mₑ. A heavier mass is only rough, and the interpolation's noise can make it far too light.", "Coordinates of k are in the reciprocal axes of the conventional cell."], "caution": "The crystal's structure or ground state is in some doubt; see the notes after the results.", "structure": {"cell": {"a": 9.59, "b": 4.321, "c": 16.836, "beta": 116.37}, "sites": [["C", "4e", 0.023, 0.2075, 0.0713], ["C", "4e", 0.0457, 0.0897, 0.641], ["C", "4e", 0.0934, 0.4942, 0.8546], ["C", "4e", 0.1248, 0.6078, 0.4884], ["C", "4e", 0.1471, 0.095, 0.0579], ["C", "4e", 0.2042, 0.0096, 0.6966], ["C", "4e", 0.2412, 0.5958, 0.9143], ["C", "4e", 0.2591, 0.6982, 0.4836], ["C", "4e", 0.3002, 0.1731, 0.1116], ["C", "4e", 0.3281, 0.1232, 0.6829], ["H", "4e", 0.0853, 0.1658, 0.303], ["H", "4e", 0.2303, 0.648, 0.2517], ["H", "4e", 0.3412, 0.511, 0.9069], ["H", "4e", 0.4453, 0.0506, 0.7272], ["S", "4e", 0.4196, 0.5168, 0.5712]], "relaxed_in": "r²SCAN+rVV10", "starting_structure": "a measured one from the Crystallography Open Database"}, "values": {"electron_mass_mₑ": 12, "electron_masses_by_direction_mₑ": {"along b": 7.8, "at 3° from a": 8.8, "at 3° from the normal to the ab plane": "over 50"}, "electron_density_of_states_mass_mₑ": 11, "effective_density_of_conduction_states_at_300_K_per_cm3": 8.8e+20, "conduction_bottom_at": "zone-boundary point k = (0.5, 0.5, −0.5)", "distance_to_the_next_conduction_band_eV": 0.0, "hole_mass_mₑ": 2.6, "hole_masses_by_direction_mₑ": {"along b": 0.86, "at 22° from the normal to the bc plane": "over 50", "along [10−1]": "over 50"}, "hole_density_of_states_mass_mₑ": 7.6, "effective_density_of_valence_states_at_300_K_per_cm3": 5.3e+20, "valence_top_at": "zone-boundary point k = (0, 0.5, 0.5)", "distance_to_the_next_valence_band_eV": 0.0}, "ground_state": {"method": "r²SCAN+rVV10", "program": "dft", "energy_above_hull_meV_per_atom": 160, "magnetic_order": "none"}, "notes_on_the_results": {"notes": ["Electrons, whose edge lies at the zone-boundary point k = (0.5, 0.5, −0.5): 7.80 mₑ along b, 8.79 at 3° from a and 89 at 3° from the normal to the ab plane, with a harmonic mean of 11.8. Their density-of-states mass, with all bands and valleys, is 10.7 mₑ. Two bands meet at the edge, to within 5 meV.", "The valence band comes within 0.02 eV of its top at the zone-boundary point k = (0.5, 0.5, −0.5) too.", "Holes, whose edge lies at the zone-boundary point k = (0, 0.5, 0.5): 0.86 mₑ along b, 330 at 22° from the normal to the bc plane and 540 along [10−1], with a harmonic mean of 2.57. Their band comes within 0.02 eV of that edge at the zone-boundary point k = (0.5, 0.5, −0.5), where the gap counts as direct. Their density-of-states mass, with all bands and valleys, is 7.64 mₑ. Two bands meet at the edge, to within 5 meV.", "The remaining notes are on the crystal's structure and ground state.", "In our tests on crystals of molecules, so narrow a gap in r²SCAN+rVV10 was typically 25 to 40% narrower than HSE06's, which may itself be too narrow."]}, "run_times": {"this_property": ["r²SCAN+rVV10 single point with band energies, 6 runs (60 atoms, 16 k-points): from 5 s (bands at 2 k-points) to 98 s (bands at 320 k-points) on 16 vCPUs, summing to 4.7 min.", "BoltzTraP2, band interpolation and Boltzmann transport (60 atoms, 4 bands, 358 irreducible k-points): 3 s on 4 vCPUs (Intel Xeon).", "Together these used 76 vCPU-minutes."]}}